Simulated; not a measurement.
{"formula": "CrNpO4(OH)2", "space_group": "P-1", "property": "relaxed structure and formation energy", "method": {"name": "r²SCAN+U (U = 1 eV on Cr and 1 eV on Np)", "program": "dft", "known_error": "On 18 oxides and halides of Np and Pu in our tests, each left out of the fit of its elements' energies, it missed measured formation enthalpies by 0.04 eV per atom on average, but, partly against estimated enthalpies, it put some halides 0.05 to 0.27 too low."}, "notes": ["A learned potential took the relaxation's first steps, and DFT finished it. No distortion of lower symmetry was looked for, except any that an order of spins or orbitals brings, so the crystal may be unstable against one.", "The values with spin–orbit coupling rest on a further run, with no atom moved and the spins started along c. All the others leave it out.", "The hull is built from a list of measured and predicted phases of these elements, in the same method. Most of those were relaxed by a learned potential and then loosely by DFT, which in a few left the potential's cell as it was.", "The energies of the metals with a U, and of O₂, F₂ and Cl₂, each have a shift that is fitted to measured formation enthalpies.", "The formation energy leaves out zero-point energy, which matters with so much hydrogen.", "A label such as O1 counts that element's sites, in the structure's order.", "The formation energy is relative to Cr's fitted energy, Np's fitted energy, O₂'s fitted energy and H₂ molecules.", "Our list of phases has no other structure of this formula, so none was compared.", "Neptunium has no stable isotope, so this crystal is radioactive.", "The formation energy isn't corrected for spin–orbit coupling.", "In our tests on oxides, the gap in r²SCAN with a U missed measured ones by 0.5 eV on average, and was about as often too wide as too narrow.", "With spin–orbit coupling a gap in r²SCAN+U is usually too narrow, so it needn't be nearer the real one than the gap without.", "r²SCAN+U can choose the wrong magnetic order, or give one to a crystal that really has none."], "values": {"formation_energy_eV_per_atom": -1.99, "energy_above_hull_meV_per_atom": 101, "band_gap_eV": 0.62, "gap_is_direct": false, "least_direct_gap_eV": 0.64, "density_g_per_cm3": 6.12, "volume_Å3_per_atom": 10.5, "magnetic_order": "ferromagnetic", "kind_of_order_is_decided_in_this_method": true, "net_moment_μB_per_formula_unit": 3.0, "band_gap_with_spin_orbit_eV": 0.47, "dimensions_of_bonding": 3, "is_polar": false, "nearest_neighbours_Å": {"O–H": 0.97, "Np–O": 1.9, "Cr–O": 1.96}, "neighbours": {"Cr": "6 O (4 at 1.96 and 2 at 1.98 Å) [CrO₆ octahedron]", "Np": "6 O (2 at 1.90, 2 at 1.92 and 2 at 2.30 Å) [NpO₆ octahedron, uneven bonds]", "O1": "1 H at 0.97 Å, 1 Cr at 1.96 Å and 1 Np at 2.30 Å", "O2": "1 Np at 1.90 Å and 1 Cr at 1.98 Å", "O3": "1 Np at 1.92 Å and 1 Cr at 1.96 Å", "H": "1 O at 0.97 Å, facing 1 O at 2.30 Å (O–H···O 139°)"}, "shortest_distances_of_other_pairs_Å": {"Cr–Np": 3.64}, "lowest_mixture_of_other_formulas": [{"formula": "H2O", "space_group": "Cmc2_1", "share_of_atoms": 0.3, "formation_energy_eV_per_atom": -1.094, "structure_is_from": "the Materials Project"}, {"formula": "CrNpO6", "space_group": "P-1", "share_of_atoms": 0.267, "formation_energy_eV_per_atom": -2.225, "structure_is_from": "our own calculations"}, {"formula": "Np2O5", "space_group": "C2/c", "share_of_atoms": 0.233, "formation_energy_eV_per_atom": -3.232, "structure_is_from": "the Materials Project"}, {"formula": "CrO2", "space_group": "P4_2/mnm", "share_of_atoms": 0.2, "formation_energy_eV_per_atom": -2.077, "structure_is_from": "the Materials Project"}], "energy_above_that_mixture_meV_per_atom": 101}, "structure": {"cell": {"a": 4.924, "b": 5.08, "c": 5.404, "alpha": 63.29, "beta": 89.57, "gamma": 63.66}, "sites": [["Cr", "1a", 0, 0, 0], ["Np", "1f", 0.5, 0, 0.5], ["O", "2i", 0.0778, 0.5352, 0.2314], ["O", "2i", 0.2558, 0.8631, 0.7499], ["O", "2i", 0.3699, 0.8775, 0.2543], ["H", "2i", 0.1117, 0.4772, 0.7844]], "relaxed_in": "r²SCAN+U (U = 1 eV on Cr and 1 eV on Np)", "before_relaxation": {"source": "a calculated one from the Alexandria database", "space_group": "P-1", "cell": {"a": 5.119, "b": 5.272, "c": 5.498, "alpha": 62.67, "beta": 89.76, "gamma": 63.31}, "sites": [["Cr", "1a", 0, 0, 0], ["Np", "1f", 0.5, 0, 0.5], ["O", "2i", 0.0935, 0.5317, 0.231], ["O", "2i", 0.2557, 0.8829, 0.746], ["O", "2i", 0.3592, 0.8904, 0.2575], ["H", "2i", 0.0926, 0.4771, 0.7824]]}}, "notes_on_the_results": {"notes": ["Through its 6 O, Cr shares corners with 6 Np. Through its 6 O, Np shares corners with 6 Cr.", "Occupations of the d and f shells' natural orbitals, out of 1 for each spin, with U = 1 eV on Cr and 1 eV on Np: Cr, majority 0.96 × 2, 0.95, 0.31, 0.30 and minority 0.25, 0.23, 0.10, 0.09, 0.07; Np, majority 0.51, 0.49, 0.32, 0.28, 0.22, 0.18, 0.01 and minority 0.45, 0.43, 0.22, 0.20, 0.17, 0.15, 0.00. These 5f orbitals are found without spin–orbit coupling, which would mix them, so the real states are combinations of them.", "The band gap is indirect, from the zone-boundary point k = (0, 0.5, 0) to the zone-boundary point k = (0.5, 0.5, 0.5). Both edges of the gap belong to the majority spin. The least direct gap within one spin lies at the zone-boundary point k = (0, 0.5, 0). Here k is in the reciprocal axes of the conventional cell.", "Spin–orbit coupling changes the gap by at most a third, and on average narrows the direct gaps by under a third of the least one, so the bands are taken not to be inverted by it."]}, "run_times": {"relaxation_and_ground_state": ["The learned potential PET-OMat, first guess at the structure, which DFT may not use (10 atoms): 8 s on 4 vCPUs (AMD EPYC).", "r²SCAN+U single point, 2 runs (10 atoms): 13 s (180 k-points, light settings) and 49 s (80 k-points, spin-polarised) on 4 vCPUs (Intel Xeon).", "r²SCAN+U single point, 17 runs (spin-polarised): from 9 s (20 atoms, 90 k-points, light settings) to 98 s (40 atoms, 96 k-points) on 16 vCPUs, summing to 8.6 min.", "r²SCAN+U relaxation, 2 runs (spin-polarised): 57 s (10 atoms, 180 k-points, 8 steps) and 5.1 min (40 atoms, 60 k-points, 5 steps) on 16 vCPUs.", "r²SCAN+U single point with band energies, 2 runs (10 atoms, 384 k-points, spin-polarised): 25 s (bands at 29 k-points) and 51 s (bands at 584 k-points) on 16 vCPUs.", "r²SCAN+U single point with band energies (10 atoms, 5×5×5 k-mesh, bands at 20 k-points, spin-polarised): 94 s on 4 vCPUs (Intel Xeon).", "r²SCAN+U+SOC single point with band energies, 2 runs (10 atoms, 5×5×5 k-mesh): 74 s (bands at 20 k-points) and 3.0 min (with a search for the band edges over many further k-points) on 16 vCPUs (Intel Xeon).", "Together these used 5.6 vCPU-hours."]}}